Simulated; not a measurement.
{"formula": "C10H9N3O3", "space_group": "P-1", "property": "orbital make-up of the electronic states", "method": {"name": "r²SCAN+rVV10, with Löwdin's projections of the states", "program": "our DFT code", "known_error": "In our tests on 61 crystals, our DFT code and VASP agreed within 0.05 eV on a centre and 1 point on a share nine times in ten, but another choice of orbitals often changes a share by 10 to 60% of itself, and typically moves a centre by 0.1 eV, or by 0.3 for an early metal's d and 0.7 for a metal's p."}, "notes": ["Our DFT code projects the states on free atoms' orbitals, made orthogonal by Löwdin's method, and our own script averages over energy, so counts and shares are approximate.", "A shell's centre is the mean energy of the middle 80% of its filled states, over all its element's atoms, and its marks are the means around their 10% and 90% points. Its count includes its share of the bonds, so a formally empty shell has one too.", "What a shell has below the lowest energy that is counted, as in the 2s bands of N, O and F, is left out, so its count can be short.", "Energies are from the valence-band top, and states are counted down to −12 eV. A shell may have gaps between its marks, so its centre is a mean and needn't be a level. Weight in a distant band can pull a mark far out, and the centre too.", "The shares of the highest filled and the lowest empty state are means over any states that are degenerate with them. Those within 0.3 eV can differ, since a flatter band nearby can outweigh that state.", "The rest of the states lies in shells that aren't named, such as most elements' outer s, or in no orbital, as between the atoms.", "The remaining notes are on the crystal's structure and ground state.", "In a crystal of molecules, the gap in r²SCAN+rVV10 was typically 35 to 45% narrower than by G₀W₀ in our tests."], "structure": {"cell": {"a": 5.383, "b": 6.499, "c": 13.021, "alpha": 90.7, "beta": 84.45, "gamma": 76.42}, "sites": [["C", "2i", 0.0063, 0.242, 0.4227], ["C", "2i", 0.0133, 0.4372, 0.3674], ["C", "2i", 0.0348, 0.7967, 0.2581], ["C", "2i", 0.166, 0.2039, 0.0984], ["C", "2i", 0.192, 0.2115, 0.6823], ["C", "2i", 0.2015, 0.3922, 0.6282], ["C", "2i", 0.2408, 0.4504, 0.3097], ["C", "2i", 0.2518, 0.6293, 0.2548], ["C", "2i", 0.256, 0.0143, 0.1425], ["C", "2i", 0.3062, 0.3276, 0.0286], ["H", "2i", 0.2032, 0.8967, 0.4881], ["H", "2i", 0.2074, 0.4617, 0.9], ["H", "2i", 0.2582, 0.493, 0.0569], ["H", "2i", 0.3577, 0.0786, 0.6782], ["H", "2i", 0.3763, 0.4005, 0.5815], ["H", "2i", 0.4087, 0.3195, 0.3073], ["H", "2i", 0.4283, 0.637, 0.2093], ["H", "2i", 0.4461, 0.9105, 0.1377], ["H", "2i", 0.5129, 0.2642, 0.0313], ["O", "2i", 0.1984, 0.0932, 0.4211], ["O", "2i", 0.2169, 0.7613, 0.5278], ["O", "2i", 0.2393, 0.3165, 0.9258], ["N", "2i", 0.048, 0.9757, 0.1993], ["N", "2i", 0.0892, 0.7295, 0.8696], ["N", "2i", 0.162, 0.8662, 0.8087]], "relaxed_in": "r²SCAN+rVV10", "starting_structure": "a measured one from the Crystallography Open Database"}, "values": {"filled_shells": {"C 2p": {"electrons_per_atom": 2.7, "centre_eV": -4.61, "lower_mark_eV": -9.2, "upper_mark_eV": -0.6}, "H 1s": {"electrons_per_atom": 0.6, "centre_eV": -5.61, "lower_mark_eV": -9.6, "upper_mark_eV": -2.2}, "O 2p": {"electrons_per_atom": 4.7, "centre_eV": -3.56, "lower_mark_eV": -8.0, "upper_mark_eV": -0.7}, "N 2p": {"electrons_per_atom": 3.1, "centre_eV": -4.31, "lower_mark_eV": -9.8, "upper_mark_eV": -0.7}}, "shares_within_0.3_eV_of_the_valence_band_top_percent": {"C 2p": 57, "N 2p": 21, "O 2p": 18, "H 1s": 2, "the rest": 1}, "shares_within_0.3_eV_of_the_conduction_band_bottom_percent": {"C 2p": 67, "N 2p": 18, "O 2p": 11, "the rest": 4}, "shares_of_the_highest_filled_state_percent": {"C 2p": 57, "N 2p": 22, "O 2p": 18, "H 1s": 2, "the rest": 1}, "shares_of_the_lowest_empty_state_percent": {"C 2p": 68, "N 2p": 19, "O 2p": 9, "the rest": 3}}, "ground_state": {"method": "r²SCAN+rVV10", "program": "our DFT code", "energy_above_hull_meV_per_atom": 261, "magnetic_order": "none"}, "run_times": {"this_property": ["Our DFT code, r²SCAN+rVV10 single point with density of states (50 atoms, 60 k-points, 495-point k-mesh for the density of states): 2.0 min on 16 vCPUs (AMD EPYC)."]}}